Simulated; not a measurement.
{"formula": "C4H6DyFO6", "space_group": "C2/m", "property": "effective masses", "method": {"name": "r²SCAN+rVV10 without spin–orbit coupling or phonons, as the bare bands' conductivity masses, averaged over each edge's carriers at 300 K", "program": "Our DFT code and BoltzTraP2 26.3.1"}, "notes": ["The layers lie in the ab plane.", "A carrier's mass is the harmonic mean over directions.", "The distance to the next band is the least at one k-point, among the states within 0.1 eV of the edge.", "Real 4f levels, which are left out, can lie within the gap, and then take the place of a band edge.", "Coordinates of k are in the reciprocal axes of the conventional cell.", "The remaining notes are on the crystal's structure and ground state.", "Dy is calculated as trivalent, with its 4f electrons held in the core, so their moment and levels are left out. Its PAW file is pslibrary's, regenerated with an added f projector that was set by agreement with VASP.", "The gap in r²SCAN+rVV10 is usually too narrow, but the 4f levels that are left out, above all Pr's and Tb's, can really lie inside a wide gap, and make the real one narrower still."], "caution": "Some of these results are doubtful; see the notes after them.", "structure": {"cell": {"a": 9.018, "b": 9.714, "c": 8.809, "beta": 119.22}, "sites": [["Dy", "4i", 0.1003, 0, 0.2358], ["H", "8j", 0.0504, 0.3906, 0.242], ["H", "8j", 0.1223, 0.3359, 0.9596], ["H", "8j", 0.1698, 0.078, 0.5835], ["C", "8j", 0.0872, 0.3752, 0.8301], ["C", "8j", 0.1324, 0.2707, 0.7319], ["O", "4i", 0.2067, 0, 0.5399], ["O", "4i", 0.3257, 0, 0.1594], ["O", "8j", 0.079, 0.1492, 0.7211], ["O", "8j", 0.2206, 0.3088, 0.6652], ["F", "4g", 0, 0.1312, 0]], "relaxed_in": "r²SCAN+rVV10", "starting_structure": "a measured one from the Crystallography Open Database"}, "values": {"electron_mass_mₑ": 1.7, "electron_masses_by_direction_mₑ": {"along b": 1.1, "at 10° from a": 1.6, "at 10° from the normal to the ab plane": 4.6}, "electron_mass_within_layers_mₑ": 1.3, "electron_density_of_states_mass_mₑ": 1.9, "effective_density_of_conduction_states_at_300_K_per_cm3": 6.7e+19, "conduction_bottom_at": "zone-boundary point k = (1, 0, −0.5)", "distance_to_the_next_conduction_band_eV": 0.12, "hole_mass_mₑ": 9.2, "hole_masses_by_direction_mₑ": {"at 17° from c": 6.2, "along b": 8.3, "at 17° from the normal to the bc plane": 24}, "hole_mass_within_layers_mₑ": 8.9, "hole_density_of_states_mass_mₑ": 10, "effective_density_of_valence_states_at_300_K_per_cm3": 8.5e+20, "valence_top_at": "Γ", "distance_to_the_next_valence_band_eV": 0.01}, "ground_state": {"method": "r²SCAN+rVV10", "program": "our DFT code", "energy_above_hull_meV_per_atom": 127, "magnetic_order_without_4f_moments": "none"}, "notes_on_the_results": {"notes": ["HSE06 puts the valence top near k = (0, 0.32, 0), so the holes' masses may differ from these.", "The remaining notes are on the crystal's structure and ground state.", "Its volume ends 6% smaller than in the measured structure from which it began. The calculation leaves out thermal and zero-point expansion."], "on_the_method": {"known_error": "We have no test on bands as narrow as its holes', whose masses depend strongly on the functional, and whose real carriers often hop as small polarons."}}, "run_times": {"this_property": ["Our DFT code, r²SCAN+rVV10 single point with band energies, 6 runs (36 atoms, 32 k-points): from 7 s (bands at 1 k-point) to 25 s (bands at 320 k-points) on 16 vCPUs (AMD EPYC), summing to 1.8 min.", "BoltzTraP2, band interpolation and Boltzmann transport (36 atoms, 9 bands, 487 irreducible k-points): 8 s on 4 vCPUs (AMD EPYC).", "Together these used 29 vCPU-minutes."]}}